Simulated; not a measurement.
{"material": "amorphous Ge₂₉Ga₂₈Te₂₆Se₁₇", "family": "infrared chalcogenide glasses", "design": {"base": "Ge", "second": "Se", "second_percent": 17, "third": "Te", "third_percent": 26, "fourth": "Ga", "fourth_percent": 28}, "nominal_atomic_percent": {"Ga": 28.0, "Ge": 29.0, "Se": 17.0, "Te": 26.0}, "method": "One cell of this glass, which learned potentials quenched from the melt and DFT then relaxed. One cell's values scatter about the glass's. The melts were cooled under a load, which was chosen to bring six trial glasses near their measured densities. So fast a quench leaves more disorder than a real glass has, and the composition may really crystallise or unmix. VASP then calculated the cells in r²SCAN+rVV10 at one k-point, without spin. A cell counts as relaxed if no force is over 0.15 eV/Å. A learned potential proposes how the ions follow a strain or a field, and directions in which it slides are pinned. That can leave one cell's modulus a fifth too high. The moduli are Voigt's averages, an upper bound. Neighbours are counted within 0.4 Å of the sum of their covalent radii but not across four-membered rings, and their means are over the atoms. The mean bond length averages each kind of bond's median. The formation energy is from the elements' crystals and molecules, whose runs had their own cutoff and k-meshes, with no correction. The electrons' responses are plain r²SCAN's. The spectrum is of independent electrons on a finer mesh, with the empty bands raised by HSE06's shift. Tauc's line is fitted where α is 100,000 to 400,000 per cm. The index is at 1550 nm, from that spectrum alone. The index leaves out the defects' absorption, below the Tauc gap or under 0.25 eV in r²SCAN. A nearly gapless cell's index can be a fifth from the others'.", "check_against_measurements": {"summary": "Against measurements on chalcogenide films and glasses, this method's mean error, and its root-mean-square error in a change, were: density 3% low and 4% (32 cases, and 1 with no value); Young's modulus 14% low and 20% (32 cases); index 7% high and 11% (18 cases); dielectric constant κ 4% high and 24% (8 cases, and 2 with no value); Tauc gap 22% low and 29% (27 cases). Over amorphous materials of all sorts, they were 1% high and 2% for 50 bond lengths, and 1% high and 13% for 53 coordination numbers. Between like materials the Tauc gap did no better than predicting no change. There were too few cases to judge dielectric constant κ. No formation energy or thermal conductivity was compared.", "properties": {"density": {"bar": "met", "least_change_taken_as_resolved": "10%"}, "Young's modulus": {"bar": "missed, with an error in a change of 20%, against a bar of 13% and 44% for predicting no change", "least_change_taken_as_resolved": "22%"}, "refractive index": {"bar": "missed, with an error in a change of 11%, against a bar of 3.5% and 22% for predicting no change", "least_change_taken_as_resolved": "13%"}, "mean bond length": {"bar": "missed, with an error in a change of 2.7% among films, against a bar of 2% and 22% for predicting no change", "least_change_taken_as_resolved": "4%"}, "mean coordination number": {"bar": "missed, with an error in a change of 13% (15% among films), against a bar of 10% and 69% for predicting no change", "least_change_taken_as_resolved": "17%"}}, "failed": {"Tauc gap, between like materials": "an error in a change of 29%, against a bar of 9% and 24% for predicting no change"}}, "atoms_in_the_cell": {"Ga": 28, "Ge": 29, "Se": 17, "Te": 26}, "density_g_per_cm3": 5.156, "youngs_modulus_gpa": 38.669, "mean_coordination": 3.38, "mean_bond_length_angstrom": 2.555, "formation_energy_ev_per_atom": -0.183, "static_dielectric_constant": 18.056, "refractive_index": 3.816, "tauc_gap_ev": 0.855, "bulk_modulus_gpa": 27.926, "shear_modulus_gpa": 15.233, "electronic_dielectric_constant": 12.344, "hse06_gap_between_levels_at_gamma_ev": 0.694, "failures": [], "structure_from_the_learned_potential": {"cubic_cell_side_angstrom": 14.163, "positions_angstrom": {"Ga": [[2.495, 7.084, 7.613], [6.039, 8.419, 8.033], [11.418, 11.121, 11.412], [13.64, 8.745, 12.254], [6.103, 5.178, 6.909], [1.866, 10.734, 6.337], [7.309, 10.65, 10.798], [3.751, 4.013, 4.259], [8.137, 7.986, 1.237], [4.879, 6.333, 0.703], [4.404, 14.075, 3.762], [9.595, 2.881, 2.462], [3.422, 10.915, 2.96], [13.725, 5.124, 10.82], [11.369, 10.022, 1.383], [0.137, 11.477, 3.149], [11.773, 3.821, 6.974], [8.283, 2.985, 9.32], [7.784, 4.463, 13.549], [11.123, 6.705, 4.248], [5.505, 6.25, 10.846], [10.143, 7.101, 7.907], [0.802, 8.418, 4.369], [3.755, 11.532, 9.774], [8.792, 13.72, 3.879], [6.082, 1.33, 6.45], [13.497, 12.304, 11.823], [0.417, 13.858, 7.717]], "Ge": [[1.427, 3.545, 7.135], [1.106, 13.245, 1.663], [6.455, 12.291, 0.636], [10.507, 12.139, 4.755], [13.381, 4.749, 2.599], [11.803, 1.902, 5.385], [9.871, 13.421, 13.842], [3.533, 11.973, 12.231], [9.846, 0.24, 11.534], [11.947, 11.952, 2.74], [13.106, 2.382, 3.307], [2.093, 1.215, 6.516], [13.929, 13.664, 13.818], [10.725, 3.263, 9.077], [13.678, 14.093, 10.017], [11.808, 1.547, 10.551], [1.055, 1.332, 2.625], [2.818, 1.735, 4.229], [9.253, 10.114, 5.823], [6.766, 8.293, 11.812], [0.368, 1.76, 13.101], [1.311, 1.305, 10.903], [11.894, 13.637, 0.989], [8.202, 13.846, 1.442], [6.604, 9.893, 1.176], [6.92, 5.064, 9.199], [0.964, 5.386, 0.811], [13.779, 5.193, 6.589], [13.556, 6.385, 4.451]], "Se": [[7.949, 1.111, 7.863], [11.967, 8.979, 10.586], [11.625, 1.827, 1.473], [2.715, 12.385, 4.774], [0.964, 10.638, 12.349], [4.022, 7.786, 9.402], [13.834, 10.405, 5.378], [11.091, 9.1, 7.058], [6.462, 13.562, 4.937], [4.102, 0.966, 7.765], [8.047, 7.307, 9.211], [2.898, 8.625, 5.759], [0.195, 6.897, 8.178], [1.508, 9.573, 2.26], [3.394, 4.964, 6.663], [1.577, 11.645, 8.49], [9.472, 1.881, 4.669]], "Te": [[12.722, 8.037, 0.504], [8.981, 7.46, 12.99], [9.722, 10.827, 13.552], [11.22, 5.686, 10.07], [11.974, 13.665, 6.471], [1.17, 6.809, 11.876], [6.07, 11.062, 8.378], [3.674, 0.398, 11.312], [9.754, 8.799, 3.273], [9.51, 12.237, 9.927], [7.318, 2.153, 1.398], [4.776, 8.812, 13.768], [6.961, 5.911, 2.209], [2.036, 2.829, 0.64], [7.926, 1.959, 11.693], [3.874, 13.005, 1.292], [4.722, 4.713, 12.813], [9.714, 5.305, 6.02], [10.765, 5.223, 1.938], [12.515, 3.323, 12.528], [5.726, 10.026, 3.576], [6.31, 7.416, 5.698], [2.986, 6.027, 2.63], [1.615, 3.696, 9.787], [6.318, 12.667, 12.218], [6.299, 3.496, 4.903]]}}, "structure_relaxed_by_dft": {"cubic_cell_side_angstrom": 14.108, "positions_angstrom": {"Ga": [[2.469, 7.037, 7.593], [5.974, 8.364, 7.908], [11.464, 11.032, 11.371], [13.647, 8.75, 12.359], [6.133, 5.097, 6.965], [1.844, 10.682, 6.272], [7.243, 10.637, 10.653], [3.804, 4.0, 4.385], [8.099, 7.841, 1.186], [4.822, 6.338, 0.709], [4.369, 14.005, 3.672], [9.479, 2.808, 2.455], [3.397, 10.839, 2.876], [13.584, 5.133, 10.779], [11.131, 9.945, 1.393], [0.043, 11.443, 3.031], [11.701, 3.779, 6.915], [8.319, 2.941, 9.314], [7.67, 4.499, 13.417], [10.997, 6.693, 4.221], [5.483, 6.263, 10.834], [10.131, 7.067, 7.897], [0.752, 8.402, 4.3], [3.96, 12.466, 9.111], [8.749, 13.658, 3.829], [6.098, 1.103, 6.481], [13.547, 12.232, 11.826], [0.356, 13.704, 7.695]], "Ge": [[1.386, 3.452, 7.155], [1.109, 13.279, 1.762], [6.357, 12.202, 0.663], [10.43, 12.059, 4.733], [13.24, 4.739, 2.555], [11.76, 1.841, 5.368], [9.828, 13.336, 13.706], [3.685, 12.525, 11.655], [9.873, 0.154, 11.408], [11.8, 11.867, 2.679], [13.0, 2.39, 3.283], [2.029, 1.088, 6.507], [13.936, 13.647, 13.817], [10.735, 3.209, 9.047], [13.812, 14.052, 10.067], [11.848, 1.498, 10.5], [1.038, 1.409, 2.685], [2.836, 1.753, 4.281], [9.238, 10.065, 5.922], [6.726, 8.292, 11.731], [0.367, 1.837, 13.102], [1.472, 1.448, 10.946], [11.82, 13.555, 0.928], [8.171, 13.703, 1.393], [6.686, 9.841, 1.12], [6.936, 5.022, 9.252], [0.983, 5.513, 0.956], [13.72, 5.148, 6.549], [13.448, 6.374, 4.408]], "Se": [[7.846, 0.924, 8.02], [12.089, 8.894, 10.56], [11.518, 1.796, 1.44], [2.755, 12.302, 4.73], [1.083, 10.574, 12.387], [4.004, 7.779, 9.346], [13.765, 10.405, 5.293], [11.142, 9.035, 7.07], [6.405, 13.387, 4.875], [4.05, 0.747, 7.822], [7.991, 7.307, 9.113], [2.838, 8.544, 5.705], [0.162, 6.851, 8.17], [1.45, 9.507, 2.174], [3.375, 4.862, 6.76], [1.611, 11.616, 8.416], [9.416, 1.846, 4.69]], "Te": [[12.598, 7.996, 0.601], [8.952, 7.354, 12.869], [9.649, 10.734, 13.387], [11.074, 5.67, 10.082], [11.873, 13.57, 6.549], [1.082, 6.638, 12.064], [6.2, 10.986, 8.139], [3.927, 1.101, 11.636], [9.553, 8.754, 3.331], [9.562, 12.031, 9.778], [7.198, 2.07, 1.413], [4.76, 8.801, 13.7], [6.968, 5.684, 2.086], [2.015, 2.941, 0.717], [8.054, 1.957, 11.723], [3.693, 12.978, 1.221], [4.626, 4.719, 12.77], [9.642, 5.263, 6.037], [10.609, 5.179, 1.926], [12.382, 3.281, 12.453], [5.704, 9.951, 3.508], [6.186, 7.26, 5.608], [3.087, 5.986, 2.808], [1.588, 3.81, 9.771], [6.372, 12.65, 12.128], [6.287, 3.325, 5.028]]}}, "run_times": ["melt and quench on a learned NEP in LAMMPS, and an anneal on PET-MAD-S 1.6, 6 runs (100 atoms): 732 to 769 s each on 4 vCPUs (Intel Xeon).", "r²SCAN+rVV10 relaxation in VASP, 6 runs (100 atoms): 334 to 838 s each on 16 vCPUs (AMD EPYC, Intel Xeon).", "r²SCAN response to a field in VASP, 4 runs (100 atoms): 1,175 to 3,527 s each on 16 vCPUs (AMD EPYC, Intel Xeon).", "r²SCAN+rVV10 force constants in VASP, 4 runs (100 atoms): 384 to 663 s each on 16 vCPUs (AMD EPYC, Intel Xeon).", "r²SCAN+rVV10 elastic constants in VASP, 6 runs (100 atoms): 574 to 1,224 s each on 16 vCPUs (AMD EPYC, Intel Xeon).", "HSE06 levels in VASP, 4 runs (100 atoms): 216 to 311 s each on 16 vCPUs (AMD EPYC).", "r²SCAN optical spectrum in VASP, 4 runs (100 atoms): 326 to 616 s each on 16 vCPUs (AMD EPYC, Intel Xeon)."]}